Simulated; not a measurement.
{"formula": "PrAu2In", "space_group": "Fm-3m", "property": "Mössbauer parameters", "of": {"nucleus": "197Au"}, "method": {"name": "r²SCAN", "program": "our DFT code", "known_error": "In our tests on ten salts, and no alloy, its splittings missed the measured ones by 0.4 mm/s on average, and by as much where they were small."}, "notes": ["The parameters are for atoms at rest. They are calculated with harder PAW data than usual. Velocities are for the γ ray of 77.3 keV.", "The line was fitted to shifts from −1.47 to +2.45 mm/s, so one outside that range may be further off.", "The values leave out spin–orbit coupling.", "The remaining notes are on the crystal's structure and ground state.", "Pr is calculated as trivalent, with its 4f electrons held in the core, so their moment and levels are left out. Its PAW file is pslibrary's, regenerated with an added f projector that was set by agreement with VASP.", "The ground state's values with spin–orbit coupling are our DFT code's without it, plus the changes that VASP finds in r²SCAN, since our DFT code can't add it with our PAW files that hold 4f electrons in the core."], "values": {"sites": {"Au": {"isomer_shift_mm_per_s": null, "quadrupole_splitting_mm_per_s": 0}}}, "structure": {"cell": {"a": 7.129}, "sites": [["Pr", "4a", 0, 0, 0], ["Au", "8c", 0.25, 0.25, 0.25], ["In", "4b", 0.5, 0.5, 0.5]], "relaxed_in": "r²SCAN", "starting_structure": "a measured one from the Crystallography Open Database"}, "ground_state": {"method": "r²SCAN", "program": "our DFT code", "energy_above_hull_meV_per_atom": 0, "magnetic_order_without_4f_moments": "none"}, "notes_on_the_results": {"notes": ["At Au the isomer shift comes out as +4.93 mm/s.", "By Löwdin's projections, Au's d orbitals hold 9.65 electrons. These counts move charge from anions to cations, so they compare only between sites with like neighbours, and to about 0.03 electron.", "The isomer shift is against a source in Pt, from the density at the nucleus by a straight line that is fitted to the measured shifts of 12 sites. It misses those by nearly a fifth of their range, so the shift isn't given as a value. Any hyperfine field from the 4f moments of Pr is left out."]}, "run_times": {"this_property": ["Our DFT code, r²SCAN single point with electric field gradients, 2 runs (4 atoms, 800 eV cutoff): 21 s (16×16×16 k-mesh) and 82 s (22×22×22 k-mesh) on 4 vCPUs.", "Our DFT code, r²SCAN single point (4 atoms, 13×13×13 k-mesh): 7 s on 4 vCPUs (AMD EPYC).", "Together these used 7.3 vCPU-minutes."]}}